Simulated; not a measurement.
{"formula": "Ca2Pd6Sn", "space_group": "P-3m1", "property": "electric field gradients and quadrupole couplings", "method": {"name": "r²SCAN", "program": "our DFT code", "known_error": "In our tests on 74 crystals, 83 quadrupole couplings of various elements lay typically 10% from the measured ones, and within 25% four times in five, though small ones can be far off."}, "notes": ["The gradients are for atoms at rest. Vzz is the tensor's principal value of largest size. A coupling is the size of eQVzz/h, for the isotope's tabulated quadrupole moment Q (Stone, IAEA, INDC(NDS)-0833, 2021).", "Spin–orbit coupling is left out, which can move the gradients at and beside Sn. In our tests it moved some heavy elements' by next to nothing, and Bi's in Bi₂Se₃ by over half.", "The gradient at Pd is what is left of large parts that cancel. In our repeats of gradients over 0.3 × 10²¹ V/m² that passed our other checks, our DFT code's and VASP's sizes differed by over a quarter at 3 of 36 sites of Pd and 12 of 55 of Pt."], "caution": "Some of these results are doubtful; see the notes after them.", "values": {"sites": {"Ca": {"Vzz_1e21_V_per_m2": 0.76, "asymmetry": 0.0, "Vzz_axis": "along c", "isotope": "43Ca", "quadrupole_coupling_size_MHz": 0.754, "highest_NQR_line_MHz": 0.162}, "Pd": {"Vzz_1e21_V_per_m2": -7.52, "asymmetry": 0.3, "isotope": "105Pd", "quadrupole_coupling_size_MHz": 120, "highest_NQR_line_MHz": 35.4}, "Sn": {"Vzz_1e21_V_per_m2": -13.3, "asymmetry": 0.0}}}, "structure": {"cell": {"a": 5.718, "c": 6.026}, "sites": [["Ca", "2d", "1/3", "2/3", 0.169], ["Pd", "6i", 0.1744, 0.8256, 0.6788], ["Sn", "1a", 0, 0, 0]], "relaxed_in": "r²SCAN", "starting_structure": "a calculated one from the Alexandria database"}, "ground_state": {"method": "r²SCAN", "program": "our DFT code", "energy_above_hull_meV_per_atom": 60, "magnetic_order": "none"}, "notes_on_the_results": {"notes": ["At Pd and Sn, a coarser mesh of k-points may change the gradient by up to a quarter, or by 0.04 × 10²¹ V/m² where it is small."]}, "run_times": {"this_property": ["Our DFT code, r²SCAN single point with electric field gradients, 2 runs (9 atoms): 6 s (1,152 k-points) and 15 s (14×14×14 k-mesh) on 16 vCPUs (AMD EPYC)."]}}